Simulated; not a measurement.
{"formula": "V2O3(SeO3)2", "space_group": "P2_1/c", "property": "Bader charges", "method": {"name": "r²SCAN+rVV10, with Bader's analysis of the density", "program": "our DFT code", "known_error": "In our tests on over 100 crystals, our DFT code's and VASP's mean charges of an element differed by 0.01 e in the median, and by about 0.3 e at most, in perchlorates, where our DFT code's match a calculation with all the electrons."}, "notes": ["Sites are numbered by element in the order of the structure's list, and are given only where an element's atoms differ by 0.05 e or more.", "A Bader charge is not an oxidation state: in a salt it's usually smaller, and in an alloy it also counts how the atoms share the space.", "Our own script averages the atoms' charges, and gives any maximum of the density on a bond between two like atoms of a non-metal or metalloid to those atoms.", "The remaining notes are on the crystal's structure and ground state.", "In our tests on thirteen oxides of pentavalent V, the gap in r²SCAN was from 13% narrower than the measured one to 30% wider, and more often wider."], "caution": "The crystal's structure or ground state is in some doubt; see the notes after the results.", "values": {"mean_charges_e": {"V": 2.31, "Se": 2.19, "O": -1.0}, "charges_of_unlike_sites_e": {"O1": -1.07, "O2": -1.08, "O3": -0.74, "O4": -1.07, "O5": -1.11, "O6": -1.07, "O7": -1.09, "O8": -0.74, "O9": -1.03}, "mean_basin_volumes_Å3": {"V": 6.8, "Se": 14.0, "O": 14.1}}, "structure": {"cell": {"a": 7.046, "b": 7.008, "c": 13.91, "beta": 101.2}, "sites": [["V", "4e", 0.0385, 0.1688, 0.4253], ["V", "4e", 0.388, 0.1286, 0.6313], ["Se", "4e", 0.0435, 0.72, 0.3581], ["Se", "4e", 0.4016, 0.6787, 0.6266], ["O", "4e", 0.0643, 0.537, 0.8412], ["O", "4e", 0.0918, 0.6967, 0.4829], ["O", "4e", 0.1708, 0.1707, 0.8932], ["O", "4e", 0.1864, 0.0618, 0.5305], ["O", "4e", 0.2023, 0.7355, 0.1656], ["O", "4e", 0.2025, 0.1924, 0.1654], ["O", "4e", 0.4672, 0.0974, 0.766], ["O", "4e", 0.4717, 0.7281, 0.4073], ["O", "4e", 0.4924, 0.1029, 0.3867]], "relaxed_in": "r²SCAN+rVV10", "starting_structure": "a calculated one from the Materials Project"}, "ground_state": {"method": "r²SCAN+rVV10", "program": "our DFT code", "energy_above_hull_meV_per_atom": 0, "magnetic_order": "none"}, "notes_on_the_results": {"notes": ["The remaining notes are on the crystal's structure and ground state.", "Learned potentials relaxed some other structures of this formula and put them higher, and DFT didn't calculate them, so one may still be lower."]}, "run_times": {"this_property": ["Our DFT code, r²SCAN+rVV10 single point with Bader charges (52 atoms, 72 k-points): 65 s on 16 vCPUs (AMD EPYC)."]}}